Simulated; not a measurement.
{"formula": "BiCuTe2", "space_group": "P2/m", "property": "electric field gradients and quadrupole couplings", "method": {"name": "r²SCAN+rVV10", "program": "dft", "known_error": "In our tests on 74 crystals, 83 quadrupole couplings of various elements lay typically 10% from the measured ones, and within 25% four times in five, though small ones can be far off."}, "notes": ["The gradients are for atoms at rest. Vzz is the tensor's principal value of largest size. A coupling is the size of eQVzz/h, for the isotope's tabulated quadrupole moment Q (Stone, IAEA, INDC(NDS)-0833, 2021, and for Bi arXiv:2503.19488). A site's number counts its element's sites in the structure's order. The gradients are calculated with harder PAW data than usual, which can change the gradients at elements other than Bi by about a tenth.", "Spin–orbit coupling is left out, which can move the gradients at and beside Bi and Te. In our tests it moved some heavy elements' by next to nothing, and Bi's in Bi₂Se₃ by over half.", "The remaining notes are on the crystal's structure and ground state.", "r²SCAN+rVV10 puts Cu's and Ag's filled d levels too high, so such a compound's gap is typically 0.6 to 1.1 eV too narrow, and can close.", "With spin–orbit coupling a gap in r²SCAN+rVV10 is usually too narrow, so it needn't be nearer the real one than the gap without."], "caution": "The crystal's structure or ground state is in some doubt; see the notes after the results.", "values": {"sites": {"Bi1": {"Vzz_1e21_V_per_m2": -11.2, "asymmetry": 0.56, "Vzz_axis": "along b", "isotope": "209Bi", "quadrupole_coupling_size_MHz": 114, "highest_NQR_line_MHz": 18.5}, "Bi2": {"Vzz_1e21_V_per_m2": 11.3, "asymmetry": 0.38, "Vzz_axis": "at 62° to its shortest bond (to Te)", "isotope": "209Bi", "quadrupole_coupling_size_MHz": 115, "highest_NQR_line_MHz": 19.0}, "Cu": {"Vzz_1e21_V_per_m2": -0.62, "asymmetry": 0.35, "isotope": "63Cu", "quadrupole_coupling_size_MHz": 3.3, "highest_NQR_line_MHz": 1.68}, "Te1": {"Vzz_1e21_V_per_m2": 14.1, "asymmetry": 0.59}, "Te2": {"Vzz_1e21_V_per_m2": -7.6, "asymmetry": 0.66}}}, "structure": {"cell": {"a": 7.117, "b": 4.362, "c": 7.588, "beta": 92.96}, "sites": [["Bi", "1a", 0, 0, 0], ["Bi", "1f", 0, 0.5, 0.5], ["Cu", "2m", 0.3842, 0, 0.3583], ["Te", "2m", 0.2584, 0, 0.6783], ["Te", "2n", 0.2682, 0.5, 0.183]], "relaxed_in": "r²SCAN+rVV10", "starting_structure": "a calculated one from the Alexandria database"}, "ground_state": {"method": "r²SCAN+rVV10", "program": "dft", "energy_above_hull_meV_per_atom": 77, "magnetic_order": "none"}, "notes_on_the_results": {"notes": ["By Löwdin's projections, Bi1's p orbital along the axis of Vzz holds 0.89 electrons, and the two across it 0.84 each on average; Bi2's p orbital along the axis of Vzz holds 0.84 electrons, and the two across it 0.88 each on average. These counts move charge from anions to cations, so they compare only between sites with like neighbours, and to about 0.03 electron. In our tests an imbalance of under 0.2 electron followed the gradient poorly.", "The remaining notes are on the crystal's structure and ground state.", "Another structure of this formula, one built by analogy with a form of BiCuS₂, in space group Pnma, lies 27 meV per atom below the crystal.", "Spin–orbit coupling takes the ground state's density of states at the Fermi level from 0.00 to 0.02 per eV per atom."]}, "run_times": {"this_property": ["r²SCAN+rVV10 single point with electric field gradients (8 atoms, 168 k-points, 800 eV cutoff): 3.1 min on 4 vCPUs (Intel Xeon).", "r²SCAN+rVV10 single point (8 atoms, 168 k-points): 87 s on 4 vCPUs (Intel Xeon).", "Together these used 18 vCPU-minutes."]}}